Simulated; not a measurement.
{"formula": "AgMnCl4", "space_group": "C2/c", "property": "one free layer's structure and bands, and the energy to peel it off the crystal", "method": {"name": "r²SCAN+U+rVV10 (U = 1.7 eV on Mn), with HSE06 for the gap that is marked so", "program": "dft", "known_error": "Layers with moments or a Hubbard U are all but untested against measurement, and in our tests of r²SCAN+rVV10 on others its exfoliation energies lay within the wide scatter of measurements for three crystals and 35% under the one measurement for a fourth, the gaps of 11 monolayers were on average a fifth narrower than tunnelling spectra give on a substrate (which itself narrows them), and the ionisation energies of three dichalcogenides were within 0.15 eV of the usual values on a substrate, so that with the narrow gaps their affinities came out 0.4 to 0.6 eV too large, while wide-gap BN's ionisation energy was 1.5 eV too small. Those tests were all without HSE06."}, "notes": ["The gap is called direct or indirect in the zone of the layer's magnetic cell.", "X lies along the layer's a, and Y along its b.", "The layer's gap and levels depend on the Hubbard U, and on the program: in our tests on three such layers, two programs' gaps differed by 0.03 to 0.5 eV.", "The layer's values leave out spin–orbit coupling.", "The free layer keeps the order of spins that it has within the crystal, and no other was tried.", "The shortest contact between the crystal's layers is Cl–Cl.", "The layer was relaxed with about 14 Å of vacuum between its images, keeping its symmetry, and wasn't tested for distortions or unstable vibrations. Its cell is converged to about 0.3% by its stress, with any steps made between relaxations in fixed cells.", "The space group and the ground state are the bulk crystal's, as are the sizes of the errors in the later notes, though their warnings about the method hold for the layer too.", "The remaining notes are on the crystal's structure and ground state.", "In our tests on five chlorides and bromides, the gap in r²SCAN with a U was up to 1.5 eV too narrow.", "r²SCAN+U+rVV10 can choose the wrong magnetic order, or give one to a crystal that really has none."], "caution": "Some of these results are doubtful; see the notes after them.", "structure": {"free_layer": {"layer_group_in_its_standard_setting": "p2/b11", "cell": {"a": 7.389, "b": 13.281, "gamma": 89.99}, "columns": ["element", "x", "y", "height_Å", "moment_within_its_sphere_μB"], "atoms": [["Ag", 0.0142, 0.2499, -0.004, -0.02], ["Ag", 0.5141, 0.2499, -0.004, 0.02], ["Ag", 0.4859, 0.75, 0.004, -0.02], ["Ag", 0.9859, 0.75, 0.004, 0.02], ["Mn", 0.25, 0.0, 0.0, -3.83], ["Mn", 0.25, 0.5, 0.0, -3.83], ["Mn", 0.75, 0.0, 0.0, 3.83], ["Mn", 0.75, 0.5, 0.0, 3.83], ["Cl", 0.4621, 0.0736, -1.403, 0.08], ["Cl", 0.9621, 0.0736, -1.403, -0.08], ["Cl", 0.0379, 0.5737, -1.401, 0.08], ["Cl", 0.5379, 0.5737, -1.401, -0.08], ["Cl", 0.2516, 0.3595, -1.354, 0.04], ["Cl", 0.7516, 0.3595, -1.354, -0.04], ["Cl", 0.2484, 0.8594, -1.351, 0.04], ["Cl", 0.7484, 0.8594, -1.351, -0.04], ["Cl", 0.2516, 0.1406, 1.351, 0.04], ["Cl", 0.7516, 0.1406, 1.351, -0.04], ["Cl", 0.2484, 0.6404, 1.354, 0.04], ["Cl", 0.7484, 0.6404, 1.354, -0.04], ["Cl", 0.4621, 0.4262, 1.401, 0.08], ["Cl", 0.9621, 0.4262, 1.401, -0.08], ["Cl", 0.0379, 0.9264, 1.403, 0.08], ["Cl", 0.5379, 0.9264, 1.403, -0.08]], "relaxed_in": "r²SCAN+U+rVV10 (U = 1.7 eV on Mn)"}, "bulk_crystal": {"cell": {"a": 15.258, "b": 3.704, "c": 11.588, "beta": 123.05}, "sites": [["Ag", "4e", 0, 0.2098, 0.25], ["Mn", "4c", 0.25, 0.25, 0], ["Cl", "8f", 0.0841, 0.2524, 0.9596], ["Cl", "8f", 0.1987, 0.3249, 0.3278]], "relaxed_in": "r²SCAN+U+rVV10 (U = 1.7 eV on Mn)", "starting_structure": "a calculated one from the Alexandria database"}}, "values": {"exfoliation_energy_meV_per_Å2": 13.9, "exfoliation_energy_meV_per_atom": 57, "layer_band_gap_eV": 0.37, "layer_gap_is_direct": null, "layer_least_direct_gap_eV": 0.37, "layer_least_direct_gap_at": "a point 0.3 of the way from Γ to Y", "layer_band_gap_hse06_eV": 1.47, "layer_ionisation_energy_eV": 6.95, "layer_electron_affinity_eV": 6.59, "layer_magnetic_order": "antiferromagnetic", "layer_thickness_between_outermost_nuclei_Å": 2.81, "layer_strain_when_freed_percent": {"least": -0.3, "greatest": 0.6}, "layer_spacing_in_the_crystal_Å": 5.61, "shortest_contact_between_layers_Å": 3.49}, "ground_state": {"method": "r²SCAN+U+rVV10", "program": "dft", "energy_above_hull_meV_per_atom": 38, "magnetic_order": "antiferromagnetic"}, "notes_on_the_results": {"notes": ["The layer's gap comes out indirect, with its valence top at a point 0.4 of the way from Γ to Y and its conduction bottom at a point 0.4 of the way from Γ to X, but by under 0.1 eV, too little for the method to settle.", "In HSE06, by the DFT code, at the same positions and without spin–orbit coupling, the layer's gap is 1.47 eV. The crystal's gap in HSE06 is 1.29 eV.", "The cell given is the layer's magnetic one, with 2 times the area of its chemical cell.", "Its electrons with a Hubbard U keep the orbitals that they fill in the crystal."]}, "run_times": {"this_property": ["r²SCAN+U+rVV10 single point, 12 runs (24 atoms, spin-polarised): from 31 s to 44 s (both of those: 105 k-points) on 16 vCPUs (AMD EPYC), summing to 7.5 min.", "r²SCAN+U+rVV10 relaxation in a fixed cell, 5 runs (24 atoms, 15 k-points, spin-polarised, cell with vacuum): from 40 s (3 steps) to 92 s (7 steps) on 16 vCPUs (AMD EPYC), summing to 5.6 min.", "r²SCAN+U+rVV10 single point with band energies, 2 runs (24 atoms, 15 k-points, spin-polarised, cell with vacuum): 1.9 min (bands at 38 k-points) and 2.7 min (bands at 46 k-points) on 16 vCPUs (AMD EPYC).", "HSE06 single point with band energies, 2 runs (24 atoms, bands at 3 k-points, spin-polarised): 30 s (18 k-points) and 73 s (4 k-points, cell with vacuum) on 32 vCPUs (AMD EPYC).", "Together these used 5.7 vCPU-hours."]}}